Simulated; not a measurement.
{"formula": "NaHgF3", "space_group": "P2_13", "property": "lattice thermal conductivity", "of": {"temperature_K": 600}, "method": {"name": "the phonons' Boltzmann equation with three-phonon, four-phonon and isotope scattering, and wave-like tunnelling between branches, on forces from r²SCAN", "program": "The DFT code, phono3py 4.13 and FourPhonon 1.3, with our own scripts for the force constants", "known_error": "In our tests near 300 K, some in PBEsol, crystals that were too anharmonic for this method or had imaginary modes came out at 0.3 to 4 times the measured value."}, "notes": ["The crystal is taken as perfectly ordered, and any mixing of its elements on one kind of site, as in a solid solution, would usually lower the conductivity, and greatly if their masses differ widely.", "Wavevectors q are in the reciprocal axes of the conventional cell.", "The values leave out spin–orbit coupling.", "The remaining notes are on the crystal's structure and ground state.", "The gap of a halide in r²SCAN is typically 25 to 35% too narrow, by our tests.", "With spin–orbit coupling a gap in r²SCAN is usually too narrow, so it needn't be nearer the real one than the gap without."], "caution": "Some of these results are doubtful; see the notes after them.", "structure": {"cell": {"a": 6.731}, "sites": [["Na", "4a", 0.3655, 0.3655, 0.3655], ["Hg", "4a", 0.0885, 0.0885, 0.0885], ["F", "12b", 0.0284, 0.2679, 0.3744]], "relaxed_in": "r²SCAN", "starting_structure": "a calculated one from the Alexandria database"}, "values": {"conductivity_W_per_m_K": null}, "ground_state": {"method": "r²SCAN", "program": "dft", "energy_above_hull_meV_per_atom": 20, "magnetic_order": "none"}, "notes_on_the_results": {"notes": ["The conductivity isn't settled, since in displacements as large as thermal motion's at 600 K the cubic forces are 44.9% of the harmonic ones, and we trust force constants of the lattice at rest only up to 30%. The fitted force constants give no imaginary phonon.", "Its phonons' widths are on average 20.7% of their frequencies, counting none as over 100%, where we trust this perturbation theory only up to 8%. The solution itself came to 0.90 W/(m K), as a mean over directions. That and the figures below may be far off, and count as no values. In our tests, crystals that were too anharmonic mostly came out at 0.4 to 0.9 times their measured conductivities, but CuI at 4 times. The force constants were fitted to the forces in 70 randomly displaced supercells, with Born charges found by perturbation theory with r²SCAN.", "The heat capacity is 2.65 MJ/(m³ K). In displacements as large as classical thermal motion's, the cubic forces are 45% of the harmonic ones. The strongest bonds set that figure, which says little of a loosely held atom. Over all the modes, most of which carry little heat, the phonons' widths are on average 20.7% of their frequencies. Four-phonon collisions make 24% of the scattering of those that carry the heat.", "Half of the heat is carried by phonons below 26 cm⁻¹, and nine tenths below 129, in a spectrum that reaches 414 and whose widest gap runs from 81 to 114. Half is carried by free paths of over 6.2 nm, in modes that hold 0.53% of the heat capacity. Half is carried by phonons that are faster than 1.4 km/s, and half by those that live longer than 3.9 ps. These medians follow whichever modes still carry the heat, so more scattering can raise them.", "By frequency, in steps of 25 cm⁻¹ from zero, the shares of the heat are 45, 34, 9, 1, 1, 2, 2, 1 and 1%, with 4% above 225. By branch, counted from the lowest at each wavevector, the first 6 carry 28, 30, 17, 2, 2 and 2%, and the other 54 together 18%.", "These are the 8 modes with the largest shares of the heat on this mesh of 343 wavevectors, each with its number of equivalent wavevectors, its frequency, speed and lifetime, and their joint share: branch 2 at q = (1/7, 0, 0), ×6, 12 cm⁻¹, 1.6 km/s, 21 ps, 8.2%; branch 3 at q = (1/7, 0, 0), ×6, 24 cm⁻¹, 3.1 km/s, 5.9 ps, 8.0%; branch 1 at q = (1/7, 0, 0), ×6, 12 cm⁻¹, 1.7 km/s, 19 ps, 7.2%; branch 2 at q = (1/7, 1/7, 0), ×12, 17 cm⁻¹, 1.6 km/s, 10.0 ps, 6.3%; branch 3 at q = (1/7, 1/7, 0), ×12, 33 cm⁻¹, 2.6 km/s, 3.5 ps, 5.9%; branch 1 at q = (1/7, 1/7, 0), ×12, 15 cm⁻¹, 1.4 km/s, 10 ps, 5.2%; branch 2 at q = (2/7, 1/7, 1/7), ×24, 27 cm⁻¹, 1.4 km/s, 3.9 ps, 2.8%; branch 1 at q = (2/7, 1/7, 1/7), ×24, 26 cm⁻¹, 1.3 km/s, 4.3 ps, 2.5%. The modes nearest Γ also stand for the longer waves that the mesh misses, so their shares, and those of the lowest frequencies, depend on the mesh. The four-phonon rates are sampled at random, so the lifetime and share of a mode that is scattered mostly that way can be far off.", "It would be 11% higher without four-phonon scattering, the same with one isotope of each element, and the same by relaxation times. Tunnelling between modes gives 66% of it, or 0.59 W/(m K), which is left out of the shares of the heat above. Our own correction for the longest sound waves, which phono3py's mesh samples poorly, gives 6% of the conductivity. In grains of 100 nm, whose walls scatter every phonon, it is 0.87 W/(m K), or 97% as much. That includes 0.59 W/(m K) of tunnelling, which was calculated again with the walls' scattering added to the modes' widths. Of the heat in those grains, tunnelling aside, half is carried below 29 cm⁻¹ and nine tenths below 149, and the lowest three branches carry 72%. Tunnelling isn't calculated again for the mean values without four-phonon scattering and with one isotope of each element, but is held at 0.59 W/(m K).", "By the fitted force constants, the lowest optical mode at Γ is 49 cm⁻¹, with 84% of its kinetic energy on Hg and 13% on F; and the lowest mode of the waves that double the cell, at X, is 35 cm⁻¹, moving the atoms mostly across the wavevector, with 84% of its kinetic energy on Hg and 13% on F. Under 40 cm⁻¹ the fit can be off by tens of cm⁻¹, and can hide a weak instability. A mode can be low because its atoms are heavy, so these shares needn't show which atom is held most loosely.", "At 600 K its phonons are strongly damped. Heat then also shifts their frequencies, which is left out, and can change the value by a third or more.", "A separate calculation of its harmonic spectrum, by frozen waves, found no imaginary mode at its own wavevectors.", "The remaining notes are on the crystal's structure and ground state.", "Another structure of this formula, one built by analogy with a form of NaCdF₃, in space group R3c, lies 7 meV per atom below the crystal."]}, "run_times": {"this_property": ["Drawing of randomly displaced supercells: 2 s on 4 vCPUs (Intel Xeon).", "r²SCAN single point, 74 runs: from 6 s (80 atoms, 4 k-points) to 74 s (100 atoms, 12 k-points) on 16 vCPUs, summing to 25 min.", "r²SCAN DFPT permittivity and Born charges with their ground state (20 atoms, 54 k-points, further k-points of its own for the field's response): 21 s on 16 vCPUs (AMD EPYC).", "phono3py and FourPhonon, phonon Boltzmann transport with three-phonon scattering and randomly sampled four-phonon processes, after a fit of force constants to given forces (20 atoms, 343 three-phonon q-points): 3.3 min on 16 vCPUs (Intel Xeon).", "Together these used 7.6 vCPU-hours."]}}